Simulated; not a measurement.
{"formula": "BaHf2O5", "space_group": "C2/m", "property": "point defect", "of": {"defect": "Hf on Ba's site", "site": ["Ba", "4i", 0.1484, 0, 0.4995]}, "method": {"name": "HSE06 supercell at one k-point, with the atoms held where r²SCAN left them after a search in PBEsol, and corrected for its size", "program": "VASP 6.6.1, with our DFT code for the band gap and the permittivities, and pydefect 0.10.1 for the correction"}, "notes": ["Charges from +2 to 0 were calculated, in a supercell of 72 atoms whose images lie 9.8 Å apart. There, at one mean-value k-point, away from Γ, VASP relaxed eleven defect structures with PBEsol, and then, with r²SCAN, the best at each charge that the defect held. A relaxation stops, often at its first step in the second functional, once it is predicted to gain under 4 meV more in the first or 8 meV in the second, and that gain is counted. One that runs out of steps may have up to 50 meV left. The size correction (after Kumagai and Oba) uses a static permittivity of 19 to 35 by axis. Of two sites it is on the one that is lowest at a charge of +2, by 1.58 eV in PBEsol. Its other charges were started only there, and on another site its levels may differ.", "Where Hf has a partly filled d or f shell, its levels are less sure, since its structures and spins come from semilocal functionals, and a hybrid too can misplace such a shell.", "Only the nearest neighbours are listed, so longer bonds may be left out.", "The remaining notes are on the crystal's structure and ground state.", "The gap in r²SCAN is typically 20 to 30% too narrow, by our tests."], "caution": "Some of these results are doubtful; see the notes after them.", "structure": {"cell": {"a": 18.239, "b": 4.098, "c": 9.808, "beta": 102.3}, "sites": [["Ba", "2a", 0, 0, 0], ["Ba", "4i", 0.1484, 0, 0.4995], ["Hf", "4i", 0.2919, 0, 0.1292], ["Hf", "4i", 0.3421, 0, 0.8177], ["Hf", "4i", 0.462, 0, 0.2918], ["O", "2d", 0, 0.5, 0.5], ["O", "4i", 0.0379, 0, 0.7226], ["O", "4i", 0.1765, 0, 0.1612], ["O", "4i", 0.2371, 0, 0.8993], ["O", "4i", 0.297, 0, 0.6213], ["O", "4i", 0.3501, 0, 0.3193], ["O", "4i", 0.3872, 0, 0.0605], ["O", "4i", 0.4489, 0, 0.8077]], "relaxed_in": "r²SCAN", "starting_structure": "a guess, made by putting other elements into another crystal's structure, and relaxing or resizing it with learned potentials"}, "values": {"host_band_gap_eV": 5.11, "stable_charges": [2, 1, 0], "further_charges_may_be_stable": true, "transition_levels": [{"charges": "+2/+1", "above_valence_band_eV": 4.49, "below_conduction_band_eV": 0.62}, {"charges": "+1/0", "above_valence_band_eV": null, "below_conduction_band_eV": null}]}, "ground_state": {"method": "r²SCAN", "program": "our DFT code", "energy_above_hull_meV_per_atom": 93, "magnetic_order": "none"}, "notes_on_the_results": {"notes": ["VASP then ran HSE06 on two of the defect's structures and on the perfect cell, with the atoms held. Those are the states that were stable in r²SCAN or might become so, with any other spin that lay lowest in PBEsol but that neither of the two could hold, and the hybrid hasn't tested any other charge. The valence-band top is the perfect cell's highest level, moved by r²SCAN's step from its k-point to the true top, and the gap of 5.1 eV is HSE06's by our DFT code. These values leave out spin–orbit coupling, which hardly changes the ground state's gap.", "As the Fermi level rises through the gap, the defect's charge goes from +2 to +1, then 0. (+2/+1) lies 4.49 eV above the valence-band top and 0.62 eV below the conduction-band bottom. (+1/0) isn't settled: at a charge of 0, a further electron may well be held like the one before it, but this method can't show by how much. It isn't known whether the defect can turn negative.", "Counting from the valence-band top, the study from r²SCAN's energies, in the same gap, has (+2/+1) at 4.27 eV; (+1/0) not settled. That study's energy at a charge of +1 isn't plain r²SCAN's, whose self-interaction tends to spread a carrier. The trapped electron's energy is taken from its orbital, as calculated in the same structure without that carrier.", "At a charge of +2, it has 5 O at 1.92 to 2.30 Å, where Ba had 5 O at 2.66 to 2.72 Å, and lies 0.7 Å off the site. At a charge of +1, with one unpaired electron and 83% of the atoms' spin on one Hf, it has 3 O at 1.95 to 1.98 Å, where Ba had 5 O at 2.66 to 2.72 Å (of which 2 O are now 3.31 Å away), and lies 1.2 Å off the site.", "With self-interaction taken out, the study in r²SCAN traps an electron 0.84 eV from the conduction-band bottom, at a charge of +1. Methods can differ by half an eV or more on such a carrier, even on one structure.", "HSE06 often makes so wide a gap too narrow, by a few tenths of an eV or, in the widest, by over 2 eV, so levels may lie further from one edge or both than is given, and one just inside the true gap may be missed."], "on_the_method": {"known_error": "This sort of defect wasn't checked systematically, but donors' levels deeper than 0.1 eV were 0.3 eV from measured ones on average, and anion vacancies' 0.5 eV."}}, "run_times": {"this_property": ["Our DFT code, r²SCAN single point (24 atoms, 24 k-points): 13 s on 4 vCPUs (AMD EPYC).", "Our DFT code, HSE06 single point with band energies (24 atoms, 25 k-points, bands at 2 k-points): 3.7 min on 16 vCPUs (Intel Xeon).", "Our DFT code, r²SCAN single point with band energies (24 atoms, 60 k-points, bands at 4 k-points): 11 s on 16 vCPUs (AMD EPYC).", "Our DFT code, r²SCAN DFPT Γ-point phonons, permittivity and Born charges with their ground state (24 atoms, 24 k-points, further k-points of its own for the field's response): 95 s on 16 vCPUs (AMD EPYC).", "pydefect, finite-size charge corrections, 18 runs: 2 to 4 s each on 4 vCPUs (AMD EPYC), summing to 55 s.", "Its runs, timed or not, include those on the perfect crystal, and the semilocal search for the defect's structures."]}}